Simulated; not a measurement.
{"formula": "Ba2SnBr", "space_group": "C2/m", "property": "optical response and colour of a metal", "method": {"name": "r²SCAN+rVV10", "program": "dft", "known_error": "In our tests on 21 metals, its reflectance near 633 nm missed the measured one by 4 percentage points in the median, but by 19 to 28 in copper, TiN and AuAl₂, and in an earlier test by 38 in VN."}, "notes": ["The spectrum is that of independent particles, without local fields or spin–orbit coupling. The free electrons' damping isn't calculated, but taken as 0.1 eV. The transitions between bands are smeared by 0.1 eV, and their lifetimes, which would smooth peaks and dips, are left out.", "A reflectance is a flat surface's at normal incidence, and the colour is that of its mirror reflection in daylight. They and ε are means over polarisations. The film is free-standing and has that mean ε, and the sunlight is AM1.5G. The sphere is far smaller than the wavelength, and a value for a range is a mean over photon energy."], "caution": "The crystal's structure or ground state is in some doubt; see the notes after the results.", "structure": {"cell": {"a": 13.92, "b": 6.918, "c": 6.953, "beta": 109.44}, "sites": [["Ba", "4i", 0.1324, 0, 0.4528], ["Ba", "4i", 0.3673, 0, 0.0912], ["Sn", "4i", 0.0962, 0, 0.9421], ["Br", "4i", 0.3808, 0, 0.5898]], "relaxed_in": "r²SCAN+rVV10", "starting_structure": "a calculated one from the Alexandria database"}, "values": {"unscreened_plasma_energy_of_free_electrons_eV": null, "polarisation_of_plasmon_and_onset": "none, as they are those of the mean ε", "lowest_plasmon_eV": null, "interband_onset_eV": null, "reflectance_percent": {"450 nm": 35, "550 nm": 33, "633 nm": 33, "650 nm": 33}, "permittivity_at_633_nm": {"ε1": 6.0, "ε2": 8.6}, "interband_ε2": {"0.5 eV": 10, "0.75 eV": 7.7, "1 eV": 7.9, "1.25 eV": 9.3, "1.5 eV": 8.8, "2 eV": 8.8, "3 eV": 6.9, "5 eV": 3.6}, "colour_CIELAB": {"L*": 64, "a*": 2, "b*": -1, "C*": 2}, "sunlight_absorbed_by_an_opaque_piece_percent": 66, "daylight_through_a_10_nm_film_percent": 45, "width_of_hyperbolic_range_eV": 0.0, "absorption_of_a_small_sphere_in_water_um2_per_um3": {"400 to 700 nm": 18, "700 to 1350 nm": 6.0}, "mean_interband_ε2_from_800_to_2500_nm": 8.6}, "ground_state": {"method": "r²SCAN+rVV10", "program": "dft", "energy_above_hull_meV_per_atom": 70, "magnetic_order": "none"}, "notes_on_the_results": {"notes": ["In this method it is a semimetal, whose few free carriers depend on how the Fermi level is smeared. Their plasma energy comes out about 0.5 eV (0.6 at 12° from c, 0.5 along b and 0.3 at 31° from a), which is too rough to count as a value, and the plasmon gets none either.", "Up to 8 eV, the mean ε₂ of the transitions between bands has a local peak of 9.5 at 1.4 eV. It is already over 1 at 0.3 eV, the lowest energy that is looked at, so no onset is given.", "At 633 nm, depending on the polarisation, the reflectance runs from 32 to 36%, a contrast of 4 points.", "The absorption of a small sphere of it in water has no strong, clear peak between 0.5 and 5 eV, but rises to 63 μm² per μm³ by 5 eV. The sphere's plasmon needs ε₁ near −3.5 and a small ε₂.", "From 2.79 eV to 4.74 eV, ε₁ is negative for one polarisation and positive for another, and that is the widest of several such stretches. But to count as hyperbolic it has to be larger in size than ε₂ in both, and no such range is 0.05 eV wide. Within that stretch it comes nearest at 3.24 eV, where ε is −2.6 + 6.9i at 11° from a and 3.2 + 5.1i at 30° from c.", "The remaining notes are on the crystal's structure and ground state.", "The ground state's bands, in r²SCAN+rVV10, touch or overlap only slightly, and that functional can close a real gap."]}, "run_times": {"this_property": ["r²SCAN+rVV10 single point with independent-particle optics (8 atoms, 245 k-points, 144 bands, k·p interpolation between the k-points): 22 s on 16 vCPUs (AMD EPYC)."]}}